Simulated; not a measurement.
{"material": "amorphous SiO₂/largely crystalline HfO₂ with an oxide layer of 75% Sn and 25% Ti", "family": "dipole layers between amorphous silica and largely crystalline hafnia", "design": {"dopant": "Ti", "codopant": "Sn", "share": 75}, "added_cations_1e14_per_cm2": {"Sn": 5.44, "Ti": 1.81}, "method": "Learned potentials made this structure. NEP89 quenched the two films, and PET-MAD relaxed them, and then, with every mass set to 25 u, melted the middle of the stack at 5000 K, held it at 3200 K for 4.5 ps, cooled it to 1400 K in 9 ps and then to 100 K, and relaxed it. r²SCAN at 500 eV (PAW, Γ point, dipole correction) then relaxed it for up to 12 steps, towards 0.12 eV/Å. Atoms tagged 0 stayed where the potentials put them, and those tagged 2 moved as one body. The undoped stacks' and crystalline oxides' values were calculated beforehand in the DFT code, with the same PAW files. A threshold shift is the vacuum step of a blank, which is the same stack with a layer of HfO₂, less this stack's.", "check_against_measurements": "This method missed its check: for six elements, differences between mean shifts were 0.32 V off, where 0.25 was allowed and predicting no change gives 0.44. That supports a large change's direction, and not its size. The other quantities are unchecked. No measured shift was compared for Sn. Measured with Ti alone, in other stacks: about +0.25 V for 1 nm of its oxide (Maeng et al., Applied Physics Letters 96, 082905, 2010).", "limits": "There is no silicon channel, gate metal or fixed charge, and the layer was put at the interface by hand. The potentials have no explicit long-range electrostatics. PET-MAD's energies favour large dipoles more than r²SCAN's do, so it probably exaggerates differences between layers. The slab's free faces can set its gap. The melt's height is fixed by an assumed volume for each oxide, which the added thickness mostly repeats.", "note": "This is one small glass. Its step scatters from glass to glass by 0.6 to 1.2 V, depending on the layer, so only the mean of many is a prediction. A state's shares are as the DFT code divides it among the atoms, and another division would give other shares.", "zero_of_the_shifts": "The blank only adds HfO₂ to HfO₂, which should shift nothing, yet its vacuum step lies 0.26 ± 0.05 V from that of the stack with no layer, for an unknown cause. So the zero of these shifts is unsure by about that much, and those from the blank were mostly more negative than the measured ones. This layer's mean shift is negative from the blank and positive from the stack with no layer, so the calculation doesn't show which way it moves a threshold.", "threshold_shift_of_all_cells_V": {"mean": -0.177, "standard_error": 0.064, "cells": 120, "mean_from_the_stack_with_no_layer": 0.059}, "r2SCAN": {"vacuum_step_hafnia_less_silica_eV": 0.071, "slab_gap_eV": 1.869, "highest_filled_state_shares": {"O": 0.93, "Si": 0.0, "Hf": 0.07, "Sn": 0.0, "Ti": 0.0}, "lowest_empty_state_shares": {"O": 0.58, "Si": 0.06, "Hf": 0.02, "Sn": 0.32, "Ti": 0.04}, "threshold_shift_V": -1.999, "largest_force_left_eV_per_angstrom": 1.656, "dopants": {"Sn": {"effective_coordination_number": 5.04, "oxygen_bond_angstrom": 2.03, "share_of_its_oxygens_on_Si": 0.65, "share_of_its_oxygens_on_Hf": 0.35}, "Ti": {"effective_coordination_number": 3.95, "oxygen_bond_angstrom": 1.83, "share_of_its_oxygens_on_Si": 0.43, "share_of_its_oxygens_on_Hf": 0.29}}, "Si_O_Si_bridges": 38, "oxygens_on_one_Si": 20, "O_O_bonds": 0}, "structure_from_the_learned_potentials": {"cell_angstrom": [10.5, 10.5, 29.0], "elements": "O O O O Si O O Si Si Si O O Si O O O O Si Si O O O O O Si Si O Si O O O O O Si Si Si O Si Si Si Si O O O O O O Si O O O O O O O O O O Si Si Si O O Si O O Si O O O Si O O O O O Hf O O Hf O O O O Hf O O O O O O O Hf O Hf O Hf O O Hf O O Hf Hf Hf Hf O Hf Hf O O Hf O O Hf O O O O O O Hf Hf O Hf O O O O O Hf Hf Hf O O Hf O Hf O O Hf O O O O Sn O O O O Sn O O Sn O O Sn Ti Ti O O Sn O O O O Sn O", "tags": "101101000001100010010001011001010111111110001101100101011110111010010001211112222122122111112211122211121112211212122121211121121212222212211222111111111111111111111111", "positions_angstrom": [[5.066, 5.053, 10.158], [8.428, 9.501, 7.272], [1.16, 2.76, 9.467], [4.372, 4.638, 15.829], [6.46, 1.243, 5.795], [9.646, 6.688, 13.439], [7.334, 5.438, 5.512], [0.918, 10.482, 6.309], [5.293, 10.36, 8.04], [8.407, 6.592, 5.97], [3.147, 2.494, 5.878], [0.71, 7.928, 14.831], [6.947, 8.229, 11.0], [2.041, 4.934, 5.848], [6.105, 4.55, 7.762], [6.341, 0.931, 7.388], [4.851, 10.292, 9.624], [0.314, 2.493, 8.122], [7.405, 8.448, 7.967], [2.064, 10.365, 9.716], [0.814, 1.424, 7.032], [8.409, 8.034, 5.14], [5.873, 8.886, 7.578], [8.315, 4.624, 12.191], [0.693, 5.272, 6.716], [6.226, 1.658, 14.182], [4.56, 4.052, 12.834], [3.574, 0.929, 5.923], [9.287, 2.164, 8.515], [5.164, 2.629, 9.373], [3.861, 0.274, 7.399], [3.912, 1.037, 11.498], [2.281, 0.068, 5.411], [0.752, 9.555, 9.141], [3.255, 5.766, 16.321], [10.009, 8.322, 13.801], [7.597, 7.07, 11.896], [1.437, 6.687, 9.425], [8.913, 1.143, 9.759], [8.119, 6.015, 13.001], [3.41, 10.313, 10.598], [7.872, 6.982, 7.462], [10.147, 10.115, 5.361], [5.003, 0.852, 5.125], [7.008, 9.624, 11.835], [0.634, 8.057, 9.745], [0.218, 3.897, 7.381], [4.13, 4.825, 11.504], [2.991, 3.937, 10.799], [9.927, 5.966, 5.945], [1.153, 6.205, 7.944], [3.328, 8.935, 11.444], [7.592, 0.254, 5.135], [5.751, 6.195, 17.791], [3.555, 4.084, 7.889], [7.34, 0.822, 9.738], [10.096, 9.349, 12.547], [5.442, 7.784, 10.61], [1.414, 3.893, 10.616], [6.264, 4.364, 6.13], [3.895, 7.515, 10.906], [9.934, 10.389, 9.532], [3.021, 7.062, 9.6], [4.898, 4.13, 8.802], [9.157, 1.616, 11.315], [6.743, 2.852, 5.68], [3.355, 4.049, 6.263], [0.932, 5.433, 10.323], [0.94, 9.397, 7.513], [4.732, 4.597, 5.575], [8.635, 9.6, 5.662], [7.654, 8.426, 9.558], [4.518, 9.556, 22.06], [0.084, 5.78, 19.508], [8.692, 7.675, 16.646], [6.264, 8.058, 16.021], [9.48, 4.339, 18.447], [7.287, 0.809, 23.819], [1.989, 9.554, 21.853], [0.747, 2.556, 23.442], [7.287, 7.812, 23.831], [8.29, 4.43, 16.618], [7.287, 4.305, 23.825], [4.844, 4.31, 23.868], [7.162, 9.682, 19.706], [4.844, 7.804, 23.87], [4.522, 2.558, 22.054], [8.522, 7.879, 20.228], [0.941, 0.481, 19.084], [8.314, 4.326, 20.262], [10.457, 5.831, 17.106], [2.636, 2.421, 17.719], [5.992, 2.556, 23.448], [9.766, 9.555, 22.062], [5.075, 8.154, 17.673], [3.705, 6.328, 11.982], [6.867, 2.622, 19.857], [4.845, 0.808, 23.87], [7.238, 6.065, 21.87], [5.991, 9.556, 23.451], [10.424, 2.722, 16.902], [3.701, 7.319, 16.23], [7.76, 9.5, 16.349], [0.742, 6.056, 23.444], [2.079, 2.438, 19.653], [2.341, 9.564, 19.492], [1.017, 8.108, 18.894], [3.404, 7.806, 22.339], [5.986, 6.057, 23.451], [8.592, 0.792, 20.225], [8.859, 9.574, 18.29], [8.651, 7.808, 22.353], [8.171, 2.604, 18.344], [7.237, 9.558, 21.866], [6.688, 5.972, 19.764], [4.521, 6.058, 22.051], [10.099, 4.31, 23.872], [8.698, 0.841, 16.54], [2.04, 7.809, 23.817], [5.738, 4.239, 19.778], [9.767, 6.06, 22.058], [2.04, 6.12, 19.617], [9.626, 1.086, 18.479], [3.195, 0.819, 20.257], [3.407, 4.307, 22.336], [9.289, 1.61, 13.912], [0.154, 2.903, 19.374], [1.994, 2.559, 21.853], [6.041, 0.836, 19.913], [2.04, 4.303, 23.81], [7.247, 6.202, 16.399], [3.409, 0.806, 22.336], [8.655, 4.308, 22.351], [10.1, 0.808, 23.871], [9.77, 2.56, 22.058], [0.746, 9.554, 23.443], [3.186, 7.749, 20.217], [8.657, 0.808, 22.348], [2.04, 0.804, 23.807], [5.933, 7.964, 19.615], [9.653, 7.523, 18.536], [1.991, 6.063, 21.858], [10.098, 7.804, 23.875], [7.242, 2.562, 21.864], [6.976, 2.895, 14.865], [2.726, 9.311, 15.556], [2.248, 2.787, 14.784], [8.704, 9.034, 14.483], [3.401, 9.388, 17.798], [2.714, 5.592, 17.827], [8.39, 0.001, 13.018], [1.337, 0.304, 16.155], [4.67, 1.834, 14.526], [9.52, 3.155, 12.665], [9.91, 4.082, 14.482], [2.172, 5.462, 15.106], [8.744, 2.704, 15.718], [1.596, 2.033, 16.337], [3.859, 3.487, 14.494], [6.33, 9.79, 17.79], [2.825, 4.286, 20.213], [5.778, 1.431, 10.809], [6.882, 0.218, 14.57], [8.15, 6.023, 18.421], [0.799, 3.456, 12.008], [7.326, 5.955, 14.373], [0.251, 5.82, 15.183], [6.64, 1.728, 12.558]]}, "structure_after_r2SCAN": {"cell_angstrom": [10.5, 10.5, 29.0], "elements": "O O O O Si O O Si Si Si O O Si O O O O Si Si O O O O O Si Si O Si O O O O O Si Si Si O Si Si Si Si O O O O O O Si O O O O O O O O O O Si Si Si O O Si O O Si O O O Si O O O O O Hf O O Hf O O O O Hf O O O O O O O Hf O Hf O Hf O O Hf O O Hf Hf Hf Hf O Hf Hf O O Hf O O Hf O O O O O O Hf Hf O Hf O O O O O Hf Hf Hf O O Hf O Hf O O Hf O O O O Sn O O O O Sn O O Sn O O Sn Ti Ti O O Sn O O O O Sn O", "tags": "101101000001100010010001011001010111111110001101100101011110111010010001211112222122122111112211122211121112211212122121211121121212222212211222111111111111111111111111", "positions_angstrom": [[5.091, 5.054, 10.156], [8.428, 9.501, 7.272], [1.161, 2.754, 9.469], [4.323, 4.673, 15.67], [6.46, 1.243, 5.795], [9.7, 6.675, 13.441], [7.334, 5.438, 5.512], [0.918, 10.482, 6.309], [5.293, 10.36, 8.04], [8.407, 6.592, 5.97], [3.147, 2.494, 5.878], [0.74, 7.934, 14.863], [6.959, 8.209, 10.971], [2.041, 4.934, 5.848], [6.105, 4.55, 7.762], [6.341, 0.931, 7.388], [4.845, 10.264, 9.624], [0.314, 2.493, 8.122], [7.405, 8.448, 7.967], [2.058, 10.345, 9.729], [0.814, 1.424, 7.032], [8.409, 8.034, 5.14], [5.873, 8.886, 7.578], [8.431, 4.602, 12.073], [0.693, 5.272, 6.716], [6.207, 1.566, 14.08], [4.62, 3.986, 12.788], [3.574, 0.929, 5.923], [9.287, 2.164, 8.515], [5.159, 2.635, 9.376], [3.861, 0.274, 7.399], [3.912, 1.015, 11.501], [2.281, 0.068, 5.411], [0.758, 9.532, 9.134], [3.141, 5.69, 16.154], [10.077, 8.336, 13.747], [7.712, 7.059, 11.81], [1.444, 6.669, 9.427], [8.903, 1.093, 9.695], [8.189, 5.98, 12.879], [3.403, 10.286, 10.601], [7.872, 6.982, 7.462], [10.147, 10.115, 5.361], [5.003, 0.852, 5.125], [7.035, 9.587, 11.828], [0.644, 8.038, 9.749], [0.218, 3.897, 7.381], [4.154, 4.81, 11.482], [3.013, 3.919, 10.8], [9.927, 5.966, 5.945], [1.153, 6.205, 7.944], [3.334, 8.908, 11.45], [7.592, 0.254, 5.135], [5.594, 6.187, 17.622], [3.555, 4.084, 7.889], [7.325, 0.811, 9.728], [10.21, 9.319, 12.488], [5.455, 7.74, 10.657], [1.44, 3.882, 10.602], [6.264, 4.364, 6.13], [3.898, 7.484, 10.928], [9.924, 10.348, 9.506], [3.031, 7.025, 9.623], [4.898, 4.13, 8.802], [9.167, 1.533, 11.282], [6.743, 2.852, 5.68], [3.355, 4.049, 6.263], [0.953, 5.421, 10.348], [0.94, 9.397, 7.513], [4.732, 4.597, 5.575], [8.635, 9.6, 5.662], [7.66, 8.444, 9.549], [4.343, 9.498, 21.914], [-0.022, 5.92, 19.376], [8.596, 7.59, 16.446], [6.158, 7.994, 15.855], [9.344, 4.327, 18.329], [7.112, 0.752, 23.673], [1.814, 9.496, 21.707], [0.572, 2.499, 23.296], [7.112, 7.754, 23.685], [8.285, 4.402, 16.476], [7.112, 4.247, 23.679], [4.669, 4.252, 23.722], [7.067, 9.599, 19.556], [4.668, 7.746, 23.724], [4.348, 2.501, 21.908], [8.381, 7.852, 20.068], [0.777, 0.401, 19.006], [8.172, 4.31, 20.094], [10.371, 5.8, 17.026], [2.524, 2.277, 17.608], [5.817, 2.499, 23.302], [9.59, 9.498, 21.916], [4.993, 8.156, 17.517], [3.713, 6.29, 12.01], [6.728, 2.604, 19.701], [4.67, 0.751, 23.724], [7.063, 6.007, 21.724], [5.816, 9.498, 23.305], [10.414, 2.537, 16.743], [3.431, 7.342, 16.119], [7.664, 9.462, 16.146], [0.567, 5.999, 23.298], [1.912, 2.379, 19.533], [2.213, 9.583, 19.477], [0.94, 8.233, 18.111], [3.229, 7.749, 22.193], [5.812, 6.0, 23.305], [8.415, 0.76, 20.06], [8.779, 9.511, 18.153], [8.476, 7.75, 22.207], [8.065, 2.593, 18.182], [7.062, 9.5, 21.72], [6.546, 5.941, 19.626], [4.346, 6.001, 21.905], [9.924, 4.253, 23.726], [8.627, 0.775, 16.43], [1.865, 7.752, 23.671], [5.6, 4.208, 19.626], [9.592, 6.002, 21.912], [1.947, 5.963, 19.494], [9.489, 1.048, 18.323], [3.097, 0.747, 20.083], [3.232, 4.25, 22.19], [9.284, 1.553, 13.841], [0.031, 2.888, 19.222], [1.819, 2.501, 21.707], [5.922, 0.804, 19.76], [1.865, 4.246, 23.664], [7.117, 6.15, 16.226], [3.234, 0.749, 22.19], [8.48, 4.251, 22.205], [9.925, 0.75, 23.725], [9.595, 2.503, 21.912], [0.57, 9.496, 23.297], [2.866, 7.683, 20.025], [8.482, 0.75, 22.202], [1.865, 0.747, 23.661], [5.764, 7.94, 19.47], [9.459, 7.498, 18.331], [1.816, 6.005, 21.712], [9.923, 7.747, 23.729], [7.067, 2.505, 21.718], [6.893, 2.8, 14.844], [1.914, 8.693, 16.359], [2.242, 2.745, 14.736], [8.752, 9.038, 14.394], [3.286, 9.361, 17.746], [2.646, 5.539, 17.678], [8.476, -0.029, 12.854], [1.317, 0.037, 15.934], [4.646, 1.719, 14.455], [9.555, 3.076, 12.563], [9.878, 3.985, 14.399], [2.035, 5.411, 14.992], [8.692, 2.632, 15.587], [1.569, 1.869, 16.186], [3.894, 3.381, 14.392], [6.257, 9.738, 17.647], [2.675, 4.195, 20.043], [5.744, 1.414, 10.765], [6.866, 0.133, 14.467], [8.004, 6.018, 18.257], [0.85, 3.401, 12.007], [7.343, 5.888, 14.224], [0.121, 5.683, 15.093], [6.661, 1.707, 12.494]]}, "run_times": ["melt and quench of 2 cells with the learned potential PET-MAD, 64 runs (168 atoms): 2,033 to 5,583 s each on 4 vCPUs (AMD EPYC, Intel Xeon).", "r²SCAN relaxation, 127 runs (168 atoms): 109 to 1,089 s each on 16 vCPUs (AMD EPYC, Intel Xeon).", "HSE06 single point, 3 runs (168 atoms): 490 to 1,494 s each on 16 vCPUs (AMD EPYC, Intel Xeon)."]}